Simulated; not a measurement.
{"formula": "SiC", "space_group": "F-43m", "property": "point defect", "of": {"defect": "interstitial Li"}, "method": {"name": "r²SCAN supercell at one k-point, searched from several starting structures in PBEsol, corrected for its size, and set against HSE06's band edges, with the energies of the states that are stable or nearly so from a larger supercell of 144 atoms", "program": "VASP 6.6.1, with our DFT code for the band edges and the permittivity, and pydefect 0.10.1 for the correction", "known_error": "This sort of defect wasn't checked systematically, but donors' levels deeper than 0.1 eV were 0.4 eV from measured ones on average, and anion vacancies' 0.6 eV; formation energies were 0.5 eV off for Schottky and Frenkel pairs, nearly all in halides, and a like calculation of neutral oxygen vacancies was 0.8 eV off; those tests had no larger supercell."}, "notes": ["Charges from +1 to −1 were calculated, in a supercell of 72 atoms whose images lie 9.7 Å apart. There, at one mean-value k-point, away from Γ, VASP relaxed seven defect structures with PBEsol, and then, with r²SCAN, the best at each charge that the defect held. A relaxation stops, often at its first step in the second functional, once it is predicted to gain under 4 meV more in the first or 8 meV in the second, and that gain is counted. One that runs out of steps may have up to 50 meV left. The size correction (after Kumagai and Oba) uses a static permittivity of 9.8.", "Only the nearest neighbours are listed, so longer bonds may be left out.", "The remaining notes are on the crystal's structure and ground state.", "The gap in r²SCAN is typically 20 to 30% too narrow, by our tests."], "caution": "The crystal's structure or ground state is in some doubt; see the notes after the results.", "structure": {"cell": {"a": 4.356}, "sites": [["Si", "4a", 0, 0, 0], ["C", "4c", 0.25, 0.25, 0.25]], "relaxed_in": "r²SCAN", "starting_structure": "a measured one from the Crystallography Open Database"}, "values": {"host_band_gap_eV": 2.23, "stable_charges": [1, 0], "transition_levels": [{"charges": "+1/0", "above_valence_band_eV": 2.19, "below_conduction_band_eV": 0.04, "kind": "shallow donor"}], "formation_energy_with_fermi_level_at_valence_band_top_eV": {"+1": -0.2, "0": 1.99}, "formation_energy_with_fermi_level_in_mid_gap_eV": 0.92, "growth_for_these_energies": {"favours_the_defect": "most", "chemical_potentials_from_elements_at_0_K_eV": {"Li": -0.17}, "in_equilibrium_with": ["solid Li₄C₃ from OQMD", "solid Li₁₃Si₄ from the Materials Project"]}}, "ground_state": {"method": "r²SCAN", "program": "our DFT code", "energy_above_hull_meV_per_atom": 0, "magnetic_order": "none"}, "notes_on_the_results": {"notes": ["Aligned by the mean electrostatic potential, HSE06's valence-band top lies 0.50 eV below r²SCAN's, and its conduction-band bottom 0.01 eV above r²SCAN's, whose gap is 1.72 eV with the supercell's settings. Unless it is said below, a deep level stays put while those edges move, so its depth changes by that edge's shift.", "With r²SCAN, VASP also relaxed the states that are stable or nearly so in a larger supercell, of 144 atoms whose images lie 12.7 Å apart, and corrected them likewise. That changed their energies by −0.02 eV at +1. The results include those changes, while the structures and any other state's energy are the first cell's. Counting from the valence-band top, the first cell alone gave (+1/0) shallow, about 0.042 eV from the conduction-band bottom by a hydrogen-like model.", "The level (+1/0) is shallow: no deeper state of its electron was found by a search that began in PBEsol, and a hydrogen-like model with a calculated band mass of 0.29 free-electron masses binds it by roughly 0.042 eV.", "At a charge of +1, it has 4 C at 1.89 Å and 6 Si at 2.26 Å.", "From its element at 0 K, whatever else that would form, it costs 0.17 eV less.", "With the Fermi level less than 0.20 eV above the valence-band top its energy is below zero, so it would form until it had pushed the Fermi level back.", "The remaining notes are on the crystal's structure and ground state.", "One structure of this formula that might lie lower, SiC (space group R3m, with 98 atoms in its primitive cell), went uncalculated, so the energy above the hull may be too low."]}, "run_times": {"this_property": ["Our DFT code, r²SCAN single point (2 atoms, 432 k-points): 3 s on 4 vCPUs (AMD EPYC).", "Our DFT code, HSE06 single point with band energies (2 atoms, 432 k-points, bands at 1 k-point): 4 s on 16 vCPUs (AMD EPYC).", "Our DFT code, r²SCAN single point with band energies (2 atoms, 10×10×10 k-mesh, bands at 4 k-points): 3 s on 4 vCPUs (AMD EPYC).", "Our DFT code, r²SCAN DFPT Γ-point phonons, permittivity and Born charges with their ground state (2 atoms, 432 k-points, 432-point k-mesh for the density and further k-points of its own for the field's response): 5 s on 4 vCPUs (AMD EPYC).", "pydefect, finite-size charge corrections, 8 runs: 2 to 3 s each on 4 vCPUs (AMD EPYC), summing to 22 s.", "Its runs, timed or not, include those on the perfect crystal, and any on an element, but not those behind its hull of competing phases."]}}